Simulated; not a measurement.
{"formula": "Sr3Ca3Pd4", "space_group": "Amm2", "property": "plasma frequency and Fermi velocity", "method": {"name": "r²SCAN", "program": "The DFT code and BoltzTraP2 26.3.1", "known_error": "In our tests on 28 metals, its plasma frequencies missed the measured ones by 13% in the median and were mostly too high, most of all in the magnets Fe and FeSn, at 1.7 and 2.6 times the measured."}, "notes": ["BoltzTraP2 interpolated the bands from 844 irreducible k-points. The sums over the Fermi surface are at 300 K, without spin–orbit coupling. The plasma frequency is Drude's, unscreened. All electrons are taken to have one mean free path λ, which isn't calculated. Correlations that make electrons heavier are left out."], "values": {"plasma_frequency_eV": 2.16, "rms_fermi_velocity_1e5_m_per_s": 4.48, "resistivity_times_mean_free_path_1e-16_ohm_m2": 49.1, "lowest_plasma_frequency_eV": 1.84, "highest_plasma_frequency_eV": 2.59, "resistivity_times_mean_free_path_along_best_axis_1e-16_ohm_m2": 35.0, "resistivity_times_mean_free_path_along_worst_axis_1e-16_ohm_m2": 66.8}, "structure": {"cell": {"a": 4.276, "b": 11.335, "c": 11.378}, "sites": [["Sr", "2a", 0, 0, 0], ["Sr", "4e", 0.5, 0.2475, 0.4066], ["Ca", "2a", 0, 0, 0.3172], ["Ca", "4d", 0, 0.1565, 0.6567], ["Pd", "2b", 0.5, 0, 0.5306], ["Pd", "2b", 0.5, 0, 0.7747], ["Pd", "4e", 0.5, 0.126, 0.1634]], "relaxed_in": "r²SCAN", "starting_structure": "a calculated one from the Alexandria database"}, "ground_state": {"method": "r²SCAN", "program": "dft", "energy_above_hull_meV_per_atom": 64, "magnetic_order": "none"}, "notes_on_the_results": {"notes": ["The plasma frequency is 2.59 eV along a, 1.97 along b and 1.84 along c, with a root mean square of 2.16. On their own k-mesh, these sums have 0.24 states per eV and atom at the Fermi level.", "The resistivity times λ is 35.0 × 10⁻¹⁶ Ω m² along a, 57.0 along b and 66.8 along c, with a harmonic mean of 49.1."]}, "run_times": {"this_property": ["r²SCAN single point with band energies, 7 runs (10 atoms, 160 k-points): from 16 s (bands at 52 k-points) to 39 s (bands at 320 k-points) on 16 vCPUs, summing to 3.5 min.", "BoltzTraP2, band interpolation and Boltzmann transport, 4 runs (10 atoms, 4 bands): from 2 s (52 irreducible k-points) to 4 s (844 irreducible k-points) on 4 vCPUs (Intel Xeon), summing to 11 s.", "Together these used 57 vCPU-minutes."]}}